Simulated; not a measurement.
{"formula": "Li2CoMnCl6", "space_group": "R3", "property": "magnetic ground state among collinear orders", "method": {"name": "r²SCAN+U (U = 2.3 eV on Co and 1.7 eV on Mn)", "program": "dft", "known_error": "On oxides and halides with a U in our tests, it told rightly whether a magnet has a net moment or is an antiferromagnet in 158 of 184, missed measured ordered moments by 0.3 μB on average, and gave an order to 10 of 11 that really have none. Its competing phases and elements may have used any of our builds. Put on one zero, their energies agreed within 0.13 meV per atom in nine of ten, but about one magnetic run in fifty ended in another state."}, "notes": ["The moments are spins alone, and a site's is that within a sphere whose radius is about 0.4 of its atom's shortest bond.", "In our tests on five chlorides and bromides, the gap in r²SCAN with a U was up to 1.5 eV too narrow."], "caution": "Some of these results are doubtful; see the notes after them.", "values": {"magnetic_order": "ferrimagnetic", "kind_of_order_is_decided_in_this_method": true, "net_moment_μB_per_formula_unit": 2.0, "magnetisation_T": 0.12, "site_moments_μB": {"Co": -2.67, "Mn": 4.47}, "list_of_orders": [{"order": "the ground state's order (spins opposed in all of the Co–Mn pairs at 4.62 Å and all at 4.65 Å)", "energy_meV_per_magnetic_atom": -29}, {"order": "spins opposed in 2/3 of the Co–Mn pairs at 4.62 Å and 2/3 at 4.65 Å", "energy_meV_per_magnetic_atom": -19.7}, {"order": "spins opposed in none of the Co–Mn pairs at 4.62 Å and all at 4.65 Å", "energy_meV_per_magnetic_atom": -15.9}, {"order": "spins opposed in 1/3 of the Co–Mn pairs at 4.62 Å and 2/3 at 4.65 Å", "energy_meV_per_magnetic_atom": -15.1}, {"order": "parallel spins", "energy_meV_per_magnetic_atom": 0}]}, "structure": {"cell": {"a": 6.309, "c": 17.207}, "sites": [["Li", "3a", 0, 0, 0], ["Li", "3a", 0, 0, 0.4976], ["Co", "3a", 0, 0, 0.6924], ["Mn", "3a", 0, 0, 0.1938], ["Cl", "9b", 0.0203, 0.3417, 0.7643], ["Cl", "9b", 0.025, 0.6705, 0.2672]], "relaxed_in": "r²SCAN+U (U = 2.3 eV on Co and 1.7 eV on Mn)", "starting_structure": "a calculated one from the Alexandria database"}, "ground_state": {"method": "r²SCAN+U", "program": "dft", "energy_above_hull_meV_per_atom": 29}, "notes_on_the_results": {"notes": ["By their coarse meshes of k-points, the list's energies can be several meV off.", "Spins are opposed in all of the Co–Mn pairs at 4.62 Å and in all at 4.65 Å.", "This is the lowest state found from eight collinear starts. The list's distances and energies, per Co or Mn atom, are from rougher runs with fewer k-points, on the structure relaxed from parallel spins. With the full k-points, and relaxed only where that promised a gain, this state lies 29 meV per Co or Mn atom below parallel spins. Relaxing this order promised next to no gain, so its structure is the one to which the parallel start relaxed. The list leaves out further states, from −14.6 up.", "The electrons with a U may settle in several states, and this is the lowest that a search found in this cell."]}}